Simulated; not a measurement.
{"formula": "HoFeO3", "space_group": "Pnma", "property": "surface energy and band edges", "of": {"face": "(0 0 1)", "termination": "O, with 2 O at 1.01 Å and Ho at 1.91 Å beneath it as cut"}, "method": {"name": "r²SCAN+U (U = 2.5 eV on Fe) on a slab, with HSE06 for the band edges that are marked so", "program": "our DFT code", "known_error": "Magnets with a gap are untested, and on ten faces of other crystals ionisation energies were on average 0.8 eV too low in r²SCAN and 0.4 eV off in HSE06, and up to 1.7 and 1.1 too low. No slab in those tests had a U."}, "notes": ["The slab was started in the crystal's magnetic order, and no other was tried at the face.", "The band edges are the crystal's own, and leave out the face's states in the gap.", "The moments are sizes, for each element's outermost atoms, however deep those lie. Each is within a sphere whose radius is about 0.4 of its atom's shortest bond, so a change in that bond at the face changes the value by that alone.", "The cut isn't flat, but goes round some atoms.", "The cut breaks 18.8 Fe–O (2.00 to 2.01 Å) and 14.1 Ho–O (2.28 to 2.47 Å) bonds per nm², for the two new faces together.", "With a U, the d or f electrons at a face may have several states, and no other was sought.", "The band edges leave out the 4f levels of Ho, which may really lie in the gap and set the ionisation energy or the affinity.", "The slab is bare and stoichiometric. A learned potential (PET-OMat) chose its cut and starting positions, from which r²SCAN+U relaxed it, with its middle held. A reconstruction may have been missed.", "The remaining notes are on the crystal's structure and ground state.", "Ho is calculated as trivalent, with its 4f electrons held in the core, so their moment and levels are left out. Its PAW file is pslibrary's, regenerated with an added f projector that was set by agreement with VASP.", "In our tests on oxides, the gap in r²SCAN with a U missed measured ones by 0.5 eV on average, and was about as often too wide as too narrow.", "r²SCAN+U can choose the wrong magnetic order, or give one to a crystal that really has none."], "caution": "Some of these results are doubtful; see the notes after them.", "structure": {"cell": {"a": 5.587, "b": 7.601, "c": 5.25}, "sites": [["Ho", "4c", 0.0707, 0.25, 0.4795], ["Fe", "4a", 0, 0, 0], ["O", "4c", 0.4574, 0.25, 0.6166], ["O", "8d", 0.1948, 0.5597, 0.6917]], "relaxed_in": "r²SCAN+U (U = 2.5 eV on Fe)", "starting_structure": "a measured one from the Crystallography Open Database", "slab": {"atoms": 60, "thickness_A": 15.7, "surface_cell": {"a": 5.59, "b": 7.6, "gamma": 90.0}}}, "values": {"surface_energy_J_per_m2": 1.55, "ionisation_energy_eV": 5.48, "electron_affinity_eV": 2.79, "ionisation_energy_hse06_eV": 6.06, "electron_affinity_hse06_eV": 2.41, "gap_at_face_eV": 2.51, "empty_surface_states_below_conduction_bottom_eV": 0.18, "tensile_surface_stress_averaged_over_directions_N_per_m": 4.6, "outer_atoms_move_out_from_slab_middle_A": {"O": -1.31}, "moment_within_spheres_of_topmost_atoms_μB": {"Fe": 3.78}, "their_moment_within_spheres_in_the_crystal_μB": {"Fe": 3.93}}, "ground_state": {"method": "r²SCAN+U", "program": "our DFT code", "energy_above_hull_meV_per_atom": 0, "magnetic_order_without_4f_moments": "antiferromagnetic"}, "notes_on_the_results": {"notes": ["Relaxing forms new Fe–O bonds of 2.02 Å in place of severed ones.", "It moves O atoms by up to 2.7 Å, so the values are of a face that has rearranged, and may no longer end as it was cut.", "Another cut of this face gives 1.56 J/m²."]}, "run_times": {"this_property": ["The learned potential PET-OMat, first guess at the structure, which DFT may not use (20 atoms): 12 s on 4 vCPUs (AMD EPYC).", "The learned potential PET-OMat, screening and relaxations of candidate slabs, 4 runs: from 65 s (at most 96 atoms, 1 face) to 6.8 min (at most 96 atoms, 11 faces) on 16 vCPUs, summing to 13 min.", "Our DFT code, r²SCAN+U relaxation in a fixed cell, 8 runs (spin-polarised, cell with vacuum): from 38 s (40 atoms, 9 k-points, 6 steps) to 3.2 min (120 atoms, 6 k-points, 6 steps) on 16 vCPUs (AMD EPYC), summing to 11 min.", "Our DFT code, r²SCAN+U single point, 12 runs (spin-polarised, cell with vacuum): from 17 s (40 atoms, 6 k-points) to 73 s (120 atoms, 6 k-points) on 16 vCPUs, summing to 8.4 min.", "Our DFT code, r²SCAN+U single point, 3 runs (20 atoms, spin-polarised): from 18 s (60 k-points) to 30 s (54 k-points) on 4 vCPUs, summing to 67 s.", "Our DFT code, r²SCAN+U single point with band energies, 4 runs (spin-polarised, cell with vacuum): from 93 s (60 atoms, 12 k-points, bands at 29 k-points) to 8.0 min (120 atoms, 6 k-points, bands at 17 k-points) on 16 vCPUs, summing to 13 min.", "Our DFT code, r²SCAN+U single point with band energies (20 atoms, 32 k-points, bands at 1 k-point, spin-polarised): 19 s on 4 vCPUs (AMD EPYC).", "Our DFT code, HSE06 single point with band energies (20 atoms, 32 k-points, bands at 1 k-point, spin-polarised): 2.4 min on 16 vCPUs (AMD EPYC).", "Our DFT code, HSE06 single point (80 atoms, 4 k-points, spin-polarised, cell with vacuum): 90 min on 32 vCPUs (Intel Xeon).", "Our DFT code, HSE06 single point, 3 runs (40 atoms, 6 k-points, spin-polarised, cell with vacuum): 22 to 38 min each on 16 vCPUs (AMD EPYC), summing to 85 min.", "Together these used 84 vCPU-hours.", "These runs were for 4 cuts of its faces together."]}}